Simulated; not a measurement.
{"formula": "Ag6W3O8(TeO3)4", "space_group": "C2/c", "property": "point defect", "of": {"defect": "Sb on Te's site", "site": ["Te", "8f", 0.2293, 0.3687, 0.6455]}, "method": {"name": "r²SCAN supercell at one k-point, searched from several starting structures in PBEsol, corrected for its size, and set against HSE06's band edges", "program": "VASP 6.6.1, with our DFT code for the band edges and the permittivity, and pydefect 0.10.1 for the correction", "known_error": "Twenty donors' levels were 0.15 eV from measured ones on average, but the seven deeper than 0.1 eV were 0.4 off and the worst 1.4, and localised holes were up to 0.8 eV too deep; formation energies were 0.5 eV off for Schottky and Frenkel pairs, nearly all in halides, and a like calculation of neutral oxygen vacancies was 0.8 eV off."}, "notes": ["Only the nearest neighbours are listed, so longer bonds may be left out. In such a compound of W, HSE06's gap may be too wide as well as too narrow, and the levels' depths err with it. The edges' error also passes into the formation energies of charged states, and of those with a shallow or localised carrier.", "The remaining notes are on the crystal's structure and ground state.", "r²SCAN puts Cu's and Ag's filled d levels too high, so such a compound's gap is typically 0.8 to 1.5 eV too narrow, and can close.", "With spin–orbit coupling a gap in r²SCAN is usually too narrow, so it needn't be nearer the real one than the gap without."], "caution": "Some of these results are doubtful; see the notes after them.", "structure": {"cell": {"a": 29.822, "b": 6.733, "c": 9.532, "beta": 91.77}, "sites": [["Ag", "8f", 0.0289, 0.1014, 0.4054], ["Ag", "8f", 0.1062, 0.15, 0.7025], ["Ag", "8f", 0.1846, 0.1819, 0.9814], ["W", "4e", 0, 0.5645, 0.25], ["W", "8f", 0.1648, 0.3074, 0.344], ["Te", "8f", 0.08, 0.3584, 0.037], ["Te", "8f", 0.2293, 0.3687, 0.6455], ["O", "8f", 0.0296, 0.3053, 0.1482], ["O", "8f", 0.0329, 0.2726, 0.6518], ["O", "8f", 0.0463, 0.4968, 0.8893], ["O", "8f", 0.0828, 0.1156, 0.9465], ["O", "8f", 0.1248, 0.1861, 0.2304], ["O", "8f", 0.1473, 0.4392, 0.8369], ["O", "8f", 0.1499, 0.2374, 0.5163], ["O", "8f", 0.2075, 0.367, 0.1743], ["O", "8f", 0.2091, 0.0567, 0.336], ["O", "8f", 0.2278, 0.4119, 0.4474]], "relaxed_in": "r²SCAN", "starting_structure": "a measured one from the Crystallography Open Database"}, "values": {"host_band_gap_eV": 3.89, "stable_charges": [0, -1], "further_charges_may_be_stable": true, "transition_levels": [{"charges": "0/-1", "above_valence_band_eV": 0.92, "below_conduction_band_eV": 2.97, "kind": "hole localised at the defect"}], "formation_energy_with_fermi_level_at_valence_band_top_eV": {"0": 1.77, "-1": 2.69}, "formation_energy_with_fermi_level_in_mid_gap_eV": 0.75, "growth_for_these_energies": {"chemical_potentials_from_elements_at_0_K_eV": {"Sb": -3.31, "Te": -1.57}, "in_equilibrium_with": ["the phases into which the crystal would decompose, in its place", "solid WO₃ from the Materials Project", "solid Ag₁₃O₆Te (structure by analogy)", "solid AgTeO₃ from the Materials Project", "solid Ag₂WTe₄O₁₂ (structure by analogy)", "solid AgSbO₃ from the Materials Project"]}, "unpaired_electrons": {"0": 1, "-1": 0}, "capture_of_a_carrier": {"charge_before": 0, "captures": "electron", "zero_phonon_line_eV": 2.97, "relaxation_energy_eV": 0.7, "mean_phonon_energy_meV": 58, "huang_rhys_factor": null, "classical_barrier_to_nonradiative_capture_eV": 1.83, "emission_peak_if_radiative_eV": 2.27, "emission_width_at_300_K_eV": 0.53}}, "ground_state": {"method": "r²SCAN", "program": "our DFT code", "energy_above_hull_meV_per_atom": 10, "magnetic_order": "none"}, "notes_on_the_results": {"notes": ["Charges from +1 to −1 were calculated, in a supercell of 132 atoms whose images lie 11.7 Å apart. There, at one mean-value k-point, away from Γ, VASP relaxed ten defect structures with PBEsol, and then, with r²SCAN, the best at each charge that the defect held. A relaxation stops, often at its first step in the second functional, once it is predicted to gain under 4 meV more in the first or 8 meV in the second, and that gain is counted. One that runs out of steps may have up to 50 meV left. The size correction (after Kumagai and Oba) uses a static permittivity of 17 to 28 by axis. Of two sites it is on the one that is lowest at a charge of −1, by 0.59 eV in PBEsol. Its other charges were started only there, and on another site its levels may differ.", "Aligned by the mean electrostatic potential, HSE06's valence-band top lies 0.78 eV below r²SCAN's, and its conduction-band bottom 0.37 eV above r²SCAN's, whose gap is 2.73 eV with the supercell's settings. These values leave out spin–orbit coupling, which narrows the ground state's gap by 0.11 eV. Unless it is said below, a deep level stays put while those edges move, so its depth changes by that edge's shift.", "At the level (0/−1) the hole is localised on a single Ag (one with 5 O neighbours). Its energy is taken from the orbital that it empties, in the distorted cell with that orbital filled, since r²SCAN would spread it out, and moves with the valence-band top from r²SCAN to HSE06. It isn't known whether the defect can turn positive, since no starting structure put a second hole into the first one's distortion.", "At a charge of −1, it has 3 O at 2.01 Å, where Te had 3 O at 1.91 Å. At a charge of 0 the defect has the localised hole. 65% of its orbital is on one Ag, with 9% on one O nearby. The Ag's 5 bonds to O, of 2.29 to 2.60 Å, change by between −0.36 and +0.17 Å. The Ag moves 0.37 Å relative to those neighbours.", "By these energies the crystal can't form from O₂ at 1000 K and 1 bar (−1.10 eV for O), so, of the growths that its competing phases allow, the one that needs the least of that gas is taken, whether or not it is the best. These energies put the crystal 10 meV per atom above its competing phases of other formulas, which is within the functional's error, so it is taken as level with them, which narrows the chemical potentials' range or fixes them.", "At a charge of 0 the defect can capture an electron from the conduction-band bottom, which frees 2.97 eV. The atoms then move, by 7.7 amu^½ Å in mass-weighted distance, and give 0.70 eV to phonons, so the emission peaks at 2.27 eV. Of that relaxation, 0.18 eV is the correction for the cell's size, mostly for the ions' polarisation beyond it. The motion and its forces are only those within the cell. By the forces that set off that motion, the phonons' mean energy is 58 meV, and so the Huang–Rhys factor is 12. That makes the band 0.48 eV wide at half its height in the cold, and 0.53 eV at 300 K. The two states' parabolas cross 1.8 eV up, which is the classical barrier to capture without light. Any error in HSE06's gap passes into these energies. Stiff modes rule the phonons' mean energy, and far softer ones the atoms' motion, so that Huang–Rhys factor can't be trusted. The electron is taken from its band's edge, though by this method it first traps itself in this crystal, by 0.75 eV, which would lower the zero-phonon line by as much. In our tests in GaN, this method's emission peaks were 0.15 to 0.9 eV too low.", "By this method a hole also traps itself in the perfect crystal, by 0.73 eV, so no more than the rest of its depth binds it to the defect.", "With the Fermi level at the valence-band top, the formation energy is 2.86 eV at a charge of +1. By these runs that charge is never stable, and in a larger cell the defect may not keep it.", "With the Fermi level less than 1.19 eV below the conduction-band bottom its energy is below zero, so it would form until it had pushed the Fermi level back.", "The remaining notes are on the crystal's structure and ground state.", "The ground state's band edges weren't searched for again with spin–orbit coupling, so its gap with that may be too wide."]}, "run_times": {"this_property": ["Our DFT code, r²SCAN single point (66 atoms, 15 k-points): 19 s on 16 vCPUs (AMD EPYC).", "Our DFT code, HSE06 single point with band energies (66 atoms, 6 k-points, bands at 5 k-points): 8.6 min on 32 vCPUs (AMD EPYC).", "Our DFT code, r²SCAN single point with band energies (66 atoms, 25 k-points, bands at 4 k-points): 22 s on 16 vCPUs (AMD EPYC).", "Our DFT code, r²SCAN DFPT Γ-point phonons, permittivity and Born charges with their ground state (66 atoms, 25 k-points, further k-points of its own for the field's response): 34 min on 16 vCPUs (AMD EPYC).", "pydefect, finite-size charge corrections, 17 runs: 2 to 9 s each on 4 vCPUs (AMD EPYC), summing to 62 s.", "Its runs, timed or not, include those on the perfect crystal, and any on an element, but not those behind its hull of competing phases."]}}